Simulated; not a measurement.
{"formula": "C15H15FN4O2S2", "space_group": "P-1", "property": "Bader charges", "method": {"name": "r²SCAN+rVV10, with Bader's analysis of the density", "program": "our DFT code", "known_error": "In our tests on over 100 crystals, our DFT code's and VASP's mean charges of an element differed by 0.01 e in the median, and by about 0.3 e at most, in perchlorates, where our DFT code's match a calculation with all the electrons."}, "notes": ["Sites are numbered by element in the order of the structure's list, and are given only where an element's atoms differ by 0.05 e or more.", "A Bader charge is not an oxidation state: in a salt it's usually smaller, and in an alloy it also counts how the atoms share the space.", "Our own script averages the atoms' charges, and gives any maximum of the density on a bond between two like atoms of a non-metal or metalloid to those atoms.", "The remaining notes are on the crystal's structure and ground state.", "In a crystal of molecules, the gap in r²SCAN+rVV10 was typically 35 to 45% narrower than by G₀W₀ in our tests."], "values": {"mean_charges_e": {"C": 0.38, "H": 0.08, "O": -1.14, "N": -1.03, "S": 0.09, "F": -0.69}, "charges_of_unlike_sites_e": {"C1": 0.15, "C2": 0.03, "C3": 0.31, "C4": 0.49, "C5": -0.03, "C6": 0.02, "C7": 0.3, "C8": 0.52, "C9": -0.02, "C10": 1.05, "C11": -0.01, "C12": 1.04, "C13": 0.25, "C14": 0.5, "C15": 1.08, "H1": 0.08, "H2": 0.11, "H3": 0.11, "H4": 0.01, "H5": 0.06, "H6": 0.09, "H7": 0.01, "H8": 0.1, "H9": 0.08, "H10": 0.05, "H11": 0.12, "H12": 0.16, "H13": 0.13, "H14": 0.08, "H15": 0.08, "O1": -1.17, "O2": -1.12, "N1": -1.26, "N2": -0.72, "N3": -1.25, "N4": -0.89, "S1": 0.13, "S2": 0.04}, "mean_basin_volumes_Å3": {"C": 9.0, "H": 6.1, "O": 16.3, "N": 13.2, "S": 27.6, "F": 16.6}}, "structure": {"cell": {"a": 7.344, "b": 7.65, "c": 15.44, "alpha": 79.59, "beta": 84.56, "gamma": 68}, "sites": [["C", "2i", 0.0359, 0.2681, 0.3418], ["C", "2i", 0.1574, 0.7008, 0.0517], ["C", "2i", 0.1848, 0.6269, 0.533], ["C", "2i", 0.2163, 0.7138, 0.9635], ["C", "2i", 0.1827, 0.5215, 0.0987], ["C", "2i", 0.2935, 0.5572, 0.9199], ["C", "2i", 0.2693, 0.801, 0.6304], ["C", "2i", 0.2609, 0.7392, 0.4568], ["C", "2i", 0.2606, 0.3597, 0.0569], ["C", "2i", 0.2806, 0.2526, 0.723], ["C", "2i", 0.3129, 0.3797, 0.967], ["C", "2i", 0.296, 0.1654, 0.1037], ["C", "2i", 0.3029, 0.1327, 0.2053], ["C", "2i", 0.3364, 0.9082, 0.5496], ["C", "2i", 0.4433, 0.7724, 0.2387], ["H", "2i", 0.0606, 0.6012, 0.5126], ["H", "2i", 0.0947, 0.829, 0.0814], ["H", "2i", 0.1313, 0.3144, 0.7005], ["H", "2i", 0.1395, 0.8675, 0.4286], ["H", "2i", 0.1381, 0.5087, 0.1679], ["H", "2i", 0.2117, 0.895, 0.6796], ["H", "2i", 0.2154, 0.0399, 0.524], ["H", "2i", 0.3352, 0.5751, 0.8507], ["H", "2i", 0.3006, 0.4892, 0.5546], ["H", "2i", 0.3249, 0.6496, 0.4061], ["H", "2i", 0.3741, 0.2528, 0.936], ["H", "2i", 0.3421, 0.2381, 0.2307], ["H", "2i", 0.3171, 0.7477, 0.2215], ["H", "2i", 0.3929, 0.6768, 0.6587], ["H", "2i", 0.4546, 0.9465, 0.5677], ["O", "2i", 0.324, 0.0294, 0.067], ["O", "2i", 0.4107, 0.793, 0.4822], ["N", "2i", 0.1218, 0.7322, 0.6077], ["N", "2i", 0.3752, 0.0662, 0.7393], ["N", "2i", 0.3861, 0.3587, 0.7351], ["N", "2i", 0.4461, 0.9478, 0.237], ["S", "2i", 0.0575, 0.1571, 0.2459], ["S", "2i", 0.1947, 0.3638, 0.3617], ["F", "2i", 0.1975, 0.886, 0.9178]], "relaxed_in": "r²SCAN+rVV10", "starting_structure": "a measured one from the Crystallography Open Database"}, "ground_state": {"method": "r²SCAN+rVV10", "program": "our DFT code", "energy_above_hull_meV_per_atom": 295, "magnetic_order": "none"}, "notes_on_the_results": {"notes": ["The basins leave out 3% of the cell, where the density is under 0.001 electrons per bohr³.", "The remaining notes are on the crystal's structure and ground state.", "Its volume ends 7% smaller than in the measured structure from which it began. The calculation leaves out thermal and zero-point expansion."]}, "run_times": {"this_property": ["Our DFT code, r²SCAN+rVV10 single point with Bader charges (78 atoms, 60 k-points): 58 s on 16 vCPUs (Intel Xeon)."]}}